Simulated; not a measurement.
{"reaction": "AlCl(OH)2 → AlCl(OH) + OH", "what": "Loss of OH from chlorodihydroxoaluminium as a radical, in the gas", "ligands": {"OH": "hydroxo"}, "about": "Each species is calculated as one uncharged molecule in vacuum, in its lowest form found, whatever its form in a real solid, liquid or vapour. Molecules are chosen to fill series, and some have never been made.", "series": ["Loss of OH from MCl(OH)2 as a radical, in the gas", "Loss of X from AlClX2 as a radical, in the gas", "Loss of OH from Al(OH)2Z as a radical, in the gas", "Loss of OH from Al(OH)ₙCl₃₋ₙ as a radical, in the gas"], "method": {"program": "The DFT code, in Gaussian basis sets, with all electrons and scalar relativity (X2C).", "structures": "Shapes, conformers and spins were searched with the learned potential OrbMol-v2. The lowest few of each spin were then relaxed in PBE0-D3(BJ), which also gave the harmonic vibrations. That used x2c-TZVPPall on C and H, and the energies' basis on other atoms.", "energies": "Single points on those structures, each with a search for lower electronic states, in x2c-TZVPPall (quadruple zeta from K on) with added diffuse functions, and with no counterpoise correction. Open shells are unrestricted, and so is a singlet where that lowers it. Each species has the spin that is lowest in ωB97M-V, which is the main method. ωB97M(2) is a double hybrid.", "CCSD(T)": "On restricted Hartree–Fock orbitals, in x2c-TZVPPall, plus MP2's change on going to x2c-QZVPPall with added diffuse functions. Hf to Hg instead have cc-pwCVTZ-PP and cc-pwCVQZ-PP, with core potentials. The valence is correlated, with any shells just under it, and the rest is frozen. It isn't extrapolated to a complete basis.", "thermal_terms": "An ideal gas at 1 bar, of rigid rotors with PBE0-D3(BJ)'s unscaled harmonic vibrations. The entropy of modes under about 100 cm⁻¹ is damped by Grimme's formula. Only one conformer counts, so entropies and free energies of floppy molecules are rough. All the methods share these terms, and the spin–orbit shift.", "charges_and_bond_orders": "Intrinsic charges and spin populations come from the DFT code's own form of intrinsic atomic orbitals, and bond orders are Wiberg–Mayer indices in similar orbitals.", "spin_orbit_coupling": "Only degenerate radicals' first-order lowering is counted, from their PBE0 orbitals, or for a free atom from the DFT code's built-in PBE atom."}, "check_against_measurements": "This reaction counts as unchecked, as the check had too few cases like it. On 36 measured main-group bond enthalpies (nearly all to H, halogens or alkyls, and none of them to Ga or In), ωB97M-V is off by a mean of 10 kJ/mol (3.1%), and passes the marks that were set beforehand.", "check_of_the_search": "Of 139 random reactions that were searched again, with 2.5 times the effort and other random starts, 0 of 263 species and 2 of 32 saddles came out over 4 kJ/mol lower. The largest fall in a barrier was 41 kJ/mol (13%). The reaction enthalpies moved by a mean of 0.1 kJ/mol (0.04%). That leaves out 1 whose repeat hadn't ended.", "products_less_reactants": {"enthalpy_at_298_K_kJ_per_mol": {"ωB97M-V": 537.4, "PBE0-D3(BJ)": 509.4, "r²SCAN-D4": 513.1, "ωB97M(2)": 532.6, "CCSD(T)": 536.4}, "agreement": "The 5 values agree on its sign. They span 28 kJ/mol, or 5% of ωB97M-V's.", "its_parts_kJ_per_mol": {"ωB97M-V electronic energy": 549.0, "spin–orbit shift": -0.8, "PBE0-D3(BJ) zero-point energy": -16.0, "heating to 298 K": 5.2}, "PBE0-D3(BJ)_entropy_at_298_K_J_per_mol_K": 156, "ωB97M-V_Gibbs_energy_at_1_bar_kJ_per_mol": {"298 K": 491, "500 K": 459, "700 K": 428}, "D3(BJ)_dispersion's_part_of_PBE0's_value_kJ_per_mol": 2.5}, "the_broken_bond_in_PBE0-D3(BJ)": {"ligand": "OH", "distances_Å": {"Al–O": 1.683}, "bond_order": 0.8, "relaxed_force_constant_N_per_m": 421, "ligand's_intrinsic_charge_e": -0.5, "ligand's_Bader_charge_e": -0.84, "electronic_energy_to_part_the_unrelaxed_fragments_kJ_per_mol": 521, "their_relaxation_afterwards_kJ_per_mol": {"the rest": -1, "the ligand": -1}}, "ceilings_on_the_rate": {"method": "A rough ceiling, as no path was searched: the equilibrium constant, times the rate at which the two products would rejoin if every collision of hard spheres 5 Å across did so, and at most kT/h. A barrier to rejoining, a change of spin or the need to line up makes the real rate lower, perhaps by powers of ten. It's the forward rate alone, in the high-pressure limit, so a small molecule at a reactor's pressure can be far slower, and a surface far faster. The rates aren't checked against measurements, and an error of 10 kJ/mol changes one 8-fold at 300 °C. The methods share their entropies, whose error can be tenfold too, and isn't in the spread.", "200 °C": {"log10_of_the_rate_per_s": {"ωB97M-V": -41.2, "PBE0-D3(BJ)": -38.1, "r²SCAN-D4": -38.5, "ωB97M(2)": -40.6, "CCSD(T)": -41.1}, "spread_across_methods_in_powers_of_ten": 3.1, "in_ωB97M-V": {"set_by": "the products' parting", "ΔH_kJ_per_mol": 537, "log10_of_the_prefactor_of_exp(−ΔH/RT)_per_s": 18.1}}, "300 °C": {"log10_of_the_rate_per_s": {"ωB97M-V": -30.9, "PBE0-D3(BJ)": -28.3, "r²SCAN-D4": -28.7, "ωB97M(2)": -30.4, "CCSD(T)": -30.8}, "spread_across_methods_in_powers_of_ten": 2.6, "in_ωB97M-V": {"set_by": "the products' parting", "ΔH_kJ_per_mol": 537, "log10_of_the_prefactor_of_exp(−ΔH/RT)_per_s": 18.0}}, "400 °C": {"log10_of_the_rate_per_s": {"ωB97M-V": -23.6, "PBE0-D3(BJ)": -21.5, "r²SCAN-D4": -21.8, "ωB97M(2)": -23.3, "CCSD(T)": -23.6}, "spread_across_methods_in_powers_of_ten": 2.2, "in_ωB97M-V": {"set_by": "the products' parting", "ΔH_kJ_per_mol": 536, "log10_of_the_prefactor_of_exp(−ΔH/RT)_per_s": 17.9}}}, "species": [{"species": "AlCl(OH)2", "name": "chlorodihydroxoaluminium", "formula": "H2AlClO2", "spin": "singlet", "starts_relaxed": {"by the learned potential": 32, "by DFT, until clearly higher": 4}, "in_PBE0-D3(BJ)": {"bonds_to_the_centre": [{"ligand": "Cl", "count": 1, "distances_Å": {"Al–Cl": 2.081}, "bond_order": 0.94, "relaxed_force_constant_N_per_m": 270, "ligand's_intrinsic_charge_e": -0.38}, {"ligand": "OH", "count": 2, "distances_Å": {"Al–O": 1.683}, "bond_order": 0.8, "relaxed_force_constant_N_per_m": 421, "ligand's_intrinsic_charge_e": -0.5}], "angles_degrees": {"Cl–Al–O": [118, 121], "O–Al–O": [121]}, "centre's_charge_e": {"intrinsic": 1.38, "Bader": 2.49}, "dipole_moment_D": 1.71, "highest_filled_level_eV": -9.29, "orbital_gap_eV": 8.18, "zero_point_energy_kJ_per_mol": 76.9, "entropy_at_298_K_J_per_mol_K": 319, "strongest_harmonic_infrared_bands_[cm⁻¹,km/mol]": [[334, 235], [648, 243], [833, 158], [952, 134], [3978, 192]], "atoms_Å": "Al 0.000 0.000 0.000; Cl 0.511 1.184 -1.633; O 0.849 0.092 1.451; H 1.591 0.673 1.594; O -1.293 -1.059 -0.167; H -1.591 -1.634 0.534"}}, {"species": "AlCl(OH)", "name": "chloro(hydroxo)aluminium", "formula": "HAlClO", "spin": "doublet", "⟨S²⟩_in_ωB97M-V": 0.751, "starts_relaxed": {"by the learned potential": 24, "by DFT, until clearly higher": 4}, "in_PBE0-D3(BJ)": {"bonds_to_the_centre": [{"ligand": "Cl", "count": 1, "distances_Å": {"Al–Cl": 2.105}, "bond_order": 1.0, "relaxed_force_constant_N_per_m": 237, "ligand's_intrinsic_charge_e": -0.37}, {"ligand": "OH", "count": 1, "distances_Å": {"Al–O": 1.694}, "bond_order": 0.87, "relaxed_force_constant_N_per_m": 386, "ligand's_intrinsic_charge_e": -0.49}], "angles_degrees": {"Cl–Al–O": [117]}, "centre's_charge_e": {"intrinsic": 0.86, "Bader": 1.67}, "centre's_intrinsic_spin_population": 0.83, "dipole_moment_D": 2.65, "highest_filled_level_eV": -6.36, "orbital_gap_eV": 3.4, "zero_point_energy_kJ_per_mol": 38.4, "entropy_at_298_K_J_per_mol_K": 291, "strongest_harmonic_infrared_bands_[cm⁻¹,km/mol]": [[316, 82], [493, 88], [609, 173], [847, 89], [3965, 108]], "atoms_Å": "Al 0.000 0.000 0.000; Cl -1.218 -1.162 -1.264; O -0.321 -0.082 1.661; H 0.168 0.404 2.322"}}, {"species": "OH", "name": "hydroxyl radical", "formula": "HO", "smiles": "[OH]", "spin": "doublet", "⟨S²⟩_in_ωB97M-V": 0.753}], "run_times": ["search over shapes, conformers and spins, with the learned potential OrbMol-v2, 3 runs (2 to 6 atoms): 12 to 38 s each on 4 vCPUs (AMD EPYC, Intel Xeon).", "PBE0-D3(BJ) relaxations and vibrations, in the DFT code, 3 runs (2 to 6 atoms): 5 to 97 s each on 4 vCPUs (AMD EPYC).", "single points in four functionals, with PBE0's charges and bond orders, in the DFT code, 3 runs (2 to 6 atoms): 8 to 35 s each on 4 vCPUs (AMD EPYC).", "CCSD(T) in a triple-zeta basis, and MP2 in a quadruple-zeta one, in the DFT code (6 atoms): 16 s on 8 vCPUs (AMD EPYC).", "CCSD(T) in a triple-zeta basis, and MP2 in a quadruple-zeta one, in the DFT code, 2 runs (2 to 4 atoms): 3 to 15 s each on 4 vCPUs (AMD EPYC).", "PBE0-D3(BJ) single points of the two unrelaxed fragments, in the DFT code (4 atoms): 5 s on 4 vCPUs (AMD EPYC)."]}